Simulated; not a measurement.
{"formula": "Fe2CoRh8", "space_group": "C2/m", "property": "orbital make-up of the electronic states", "method": {"name": "r²SCAN, with Löwdin's projections of the states", "program": "our DFT code", "known_error": "In our tests on 61 crystals, our DFT code and VASP agreed within 0.05 eV on a centre and 1 point on a share nine times in ten, but another choice of orbitals often changes a share by 10 to 60% of itself, and typically moves a centre by 0.1 eV, or by 0.3 for an early metal's d and 0.7 for a metal's p."}, "notes": ["Our DFT code projects the states on free atoms' orbitals, made orthogonal by Löwdin's method, and our own script averages over energy, so counts and shares are approximate.", "A shell's centre is the mean energy of the middle 80% of its filled states, over all its element's atoms, and its marks are the means around their 10% and 90% points. Its count includes its share of the bonds, so a formally empty shell has one too.", "Energies are from the Fermi level, and states are counted down to −12 eV. A shell may have gaps between its marks, so its centre is a mean and needn't be a level. Weight in a distant band can pull a mark far out, and the centre too.", "Densities of states are of both spins, and are converged to about 5%, except beside narrow peaks and in dips. Those at the Fermi level are averaged over about 0.1 eV, so beside a steep edge they take in its tail.", "The rest of the states lies in shells that aren't named, such as most elements' outer s, or in no orbital, as between the atoms. Most metals' empty p shells aren't projected on, so their neighbours' counts and shares take in part of that weight.", "The remaining notes are on the crystal's structure and ground state.", "r²SCAN puts the magnetic metals Cr, Fe and Co too low in energy beside many of their compounds, so one that has been made can seem unstable, most of all where that element is among its competing phases.", "r²SCAN can give a metal moments that are too large, or that the real one lacks, and can choose the wrong order."], "values": {"filled_shells": {"Fe 3d": {"electrons_per_atom": 6.4, "centre_eV": -3.6, "lower_mark_eV": -5.5, "upper_mark_eV": -1.0}, "Co 3d": {"electrons_per_atom": 7.6, "centre_eV": -2.84, "lower_mark_eV": -5.0, "upper_mark_eV": -0.7}, "Rh 4d": {"electrons_per_atom": 8.2, "centre_eV": -2.99, "lower_mark_eV": -5.4, "upper_mark_eV": -0.7}}, "states_at_the_fermi_level_per_eV_per_atom": 0.99, "mean_states_per_eV_per_atom_in_ranges_from_the_fermi_level": {"−1.5 to 0 eV": 1.28, "−0.3 to 0 eV": 1.02, "0 to 0.3 eV": 1.01, "0 to 1.5 eV": 1.1}, "shares_at_the_fermi_level_percent": {"Rh 4d": 70, "Fe 3d": 12, "Co 3d": 10, "the rest": 8}, "states_at_the_fermi_level_per_eV_per_atom_of_its_element": {"Fe 3d": 0.63, "Co 3d": 1.09, "Rh 4d": 0.96}}, "structure": {"cell": {"a": 13.498, "b": 3.797, "c": 5.95, "beta": 105.61}, "sites": [["Fe", "4i", 0.2733, 0, 0.3555], ["Co", "2a", 0, 0, 0], ["Rh", "4i", 0.0936, 0, 0.4565], ["Rh", "4i", 0.1805, 0, 0.9081], ["Rh", "4i", 0.3593, 0, 0.8087], ["Rh", "4i", 0.4559, 0, 0.2662]], "relaxed_in": "r²SCAN", "starting_structure": "a calculated one from the Alexandria database"}, "ground_state": {"method": "r²SCAN", "program": "our DFT code", "energy_above_hull_meV_per_atom": 57, "magnetic_order": "antiferromagnetic"}, "notes_on_the_results": {"notes": ["Within 1.5 eV of the Fermi level the density of states, per eV and atom and averaged over about 0.1 eV, is highest (1.45) at −0.75 eV. Within 1.5 eV of the Fermi level it is lowest (0.82) at the upper end of that range."]}, "run_times": {"this_property": ["Our DFT code, r²SCAN single point with density of states (22 atoms, 10×10×10 k-mesh, 18×18×18 k-mesh for the density of states, spin-polarised): 31 min on 16 vCPUs (Intel Xeon)."]}}